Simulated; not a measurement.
{"formula": "Ca3WO6", "space_group": "R-3", "property": "point defect", "of": {"defect": "Cl on O's site", "site": ["O", "18f", 0.0275, 0.1852, 0.4039]}, "method": {"name": "r²SCAN supercell at one k-point, searched from several starting structures in PBEsol, relaxed in VASP, given its energies by single points in our DFT code, corrected for its size, and set against HSE06's band edges", "program": "VASP 6.6.1 for the supercells' structures, with our DFT code for their energies, our DFT code for the band edges and the permittivity, and pydefect 0.10.1 for the correction", "known_error": "Twenty donors' levels were 0.15 eV from measured ones on average, but the seven deeper than 0.1 eV were 0.4 off and the worst 1.4; formation energies were 0.5 eV off for Schottky and Frenkel pairs, nearly all in halides, and a like calculation of neutral oxygen vacancies was 0.8 eV off. All those tests but the oxygen vacancies' had VASP's energies for the supercells, and not our DFT code's. The cells weren't relaxed again in our DFT code, which would usually change the energies only slightly. A capture's relaxation and emission peak are more sensitive to that."}, "notes": ["Charges from +1 to −1 were calculated, in a supercell of 80 atoms whose images lie 11.0 Å apart. There, at one mean-value k-point, away from Γ, VASP relaxed eleven defect structures with PBEsol, and then, with r²SCAN, the best at each charge that the defect held. A relaxation stops, often at its first step in the second functional, once it is predicted to gain under 4 meV more in the first or 8 meV in the second, and that gain is counted. One that runs out of steps may have up to 50 meV left. The size correction (after Kumagai and Oba) uses a static permittivity of 12.3 to 14.2 by axis. Of two sites it is on the one that is lowest at a charge of +1, by 0.81 eV in PBEsol. Its other charges were started only there, and on another site its levels may differ.", "Only the nearest neighbours are listed, so longer bonds may be left out. In such a compound of W, HSE06's gap may be too wide as well as too narrow, and the levels' depths err with it. The edges' error also passes into the formation energies of charged states, and of those with a shallow or localised carrier.", "The remaining notes are on the crystal's structure and ground state.", "In a wide-gap oxide of Ti, V, Nb, Ta, Mo or W, the gap in r²SCAN is typically 0 to 15% below the measured edge of absorption, by our tests."], "caution": "Some of these results are doubtful; see the notes after them.", "values": {"host_band_gap_eV": 4.88, "stable_charges": [1, 0], "further_charges_may_be_stable": true, "transition_levels": [{"charges": "+1/0", "above_valence_band_eV": 3.69, "below_conduction_band_eV": 1.19, "kind": "electron localised at the defect"}], "formation_energy_with_fermi_level_at_valence_band_top_eV": {"+1": -2.22, "0": 1.47}, "formation_energy_with_fermi_level_in_mid_gap_eV": 0.22, "growth_for_these_energies": {"favours_the_defect": "most", "chemical_potentials_from_elements_at_0_K_eV": {"Cl": -2.79, "O": -3.75}, "in_equilibrium_with": ["elemental W", "solid Ca₄OCl₆ from the Materials Project", "solid Ca₃WO₅Cl₂ from the Materials Project"]}, "unpaired_electrons": {"+1": 0, "0": 1}, "capture_of_a_carrier": {"charge_before": 0, "captures": "hole", "zero_phonon_line_eV": 3.69, "relaxation_energy_eV": 0.95, "mean_phonon_energy_meV": 78, "huang_rhys_factor": 12.2, "classical_barrier_to_nonradiative_capture_eV": 1.97, "emission_peak_if_radiative_eV": 2.74, "emission_width_at_300_K_eV": 0.67}}, "structure": {"cell": {"a": 9.358, "c": 10.968}, "sites": [["Ca", "18f", 0.0415, 0.2697, 0.2057], ["W", "3a", 0, 0, 0], ["W", "3b", 0, 0, 0.5], ["O", "18f", 0.0261, 0.1773, 0.896], ["O", "18f", 0.0275, 0.1852, 0.4039]], "relaxed_in": "r²SCAN", "starting_structure": "a calculated one from the Alexandria database"}, "ground_state": {"method": "r²SCAN", "program": "our DFT code", "energy_above_hull_meV_per_atom": 0, "magnetic_order": "none"}, "notes_on_the_results": {"notes": ["Aligned by the mean electrostatic potential, HSE06's valence-band top lies 0.71 eV below r²SCAN's, and its conduction-band bottom 0.45 eV above r²SCAN's, whose gap is 3.71 eV with the supercell's settings. These values leave out spin–orbit coupling, which narrows the ground state's gap by 0.07 eV. Unless it is said below, a deep level stays put while those edges move, so its depth changes by that edge's shift.", "The formation energies and levels are from single points in our DFT code with r²SCAN, at the same k-point, on the structures that VASP relaxed: the perfect cell's and the defect's at a charge of +1, and also as the trapped electron distorts it. The elements' energies are our DFT code's too, as the chemical potentials are. The structures, the spins, the orbitals that decide which states count and the relaxation that follows a capture are VASP's. So are r²SCAN's own gap and band edges above, and the energy by which the perfect crystal traps a carrier, which therefore compares only roughly with the energies here.", "At the level (+1/0) the electron is localised on a single W (one with 1 Cl and 5 O neighbours). Its energy is taken from the orbital that it fills, in the distorted cell with that orbital empty, since r²SCAN would spread it out, and moves with the conduction-band bottom from r²SCAN to HSE06. It isn't known whether the defect can turn negative, since no starting structure put a second electron into the first one's distortion.", "At a charge of +1, it has 3 Ca at 2.56 to 2.73 Å, 1 W at 2.57 Å and 6 O at 2.89 to 3.10 Å, where O had 1 W at 1.93 Å, 3 Ca at 2.29 to 2.44 Å and 5 O at 2.66 to 3.11 Å, and lies 0.5 Å off the site. At a charge of 0 the defect has the localised electron. 71% of its orbital is on one W, with 6% on one O nearby. The W's 5 bonds to O, of 1.80 to 1.92 Å, lengthen by 0.06 Å, and its bond to Cl, of 2.57 Å, shortens by 0.04 Å.", "At a charge of 0 the defect can capture a hole from the valence-band top, which frees 3.69 eV. The atoms then move, by 1.5 amu^½ Å in mass-weighted distance, and give 0.95 eV to phonons, so the emission peaks at 2.74 eV. Of that relaxation, 0.34 eV is the correction for the cell's size, mostly for the ions' polarisation beyond it. The motion and its forces are only those within the cell. By the forces that set off that motion, the phonons' mean energy is 78 meV, and so the Huang–Rhys factor is 12. That makes the band 0.64 eV wide at half its height in the cold, and 0.67 eV at 300 K. The two states' parabolas cross 2.0 eV up, which is the classical barrier to capture without light. Any error in HSE06's gap passes into these energies. Stiff modes rule the phonons' mean energy, so the Huang–Rhys factor is a lower bound. The hole is taken from its band's edge, though by this method it first traps itself in this crystal, by 0.87 eV, which would lower the zero-phonon line by as much. In our tests in GaN, this method's emission peaks were 0.15 to 0.9 eV too low.", "At a charge of −1 the extra electrons spread widely from each of the search's usual starting structures that settled in PBEsol, whose conduction band lies too low. So four distorted starting structures were relaxed again at a k-point where that band lies 0.10 eV higher. None gave a settled structure with those electrons localised in the gap. A DX centre isn't ruled out.", "By this method an electron also traps itself in the perfect crystal, by 0.63 eV, so no more than the rest of its depth binds it to the defect.", "Cl₂ and O₂ are taken as no richer than at 1000 K and 1 bar, and all else is at 0 K. With the Fermi level less than 2.22 eV above the valence-band top its energy is below zero, so it would form until it had pushed the Fermi level back. The supercell's shape and volume were held, and the strain around this Cl reaches its images, so the formation energies may be too high or too low."]}, "run_times": {"this_property": ["Our DFT code, r²SCAN single point (20 atoms, 54 k-points): 12 s on 4 vCPUs (AMD EPYC).", "Our DFT code, HSE06 single point with band energies (20 atoms, 3×3×3 k-mesh, bands at 2 k-points): 48 s on 16 vCPUs (AMD EPYC).", "Our DFT code, r²SCAN single point with band energies (20 atoms, 81 k-points, bands at 4 k-points): 12 s on 4 vCPUs (AMD EPYC).", "Our DFT code, r²SCAN DFPT Γ-point phonons, permittivity and Born charges with their ground state (20 atoms, 54 k-points, further k-points of its own for the field's response): 42 s on 16 vCPUs (AMD EPYC).", "pydefect, finite-size charge corrections, 18 runs: 2 to 4 s each on 4 vCPUs, summing to 44 s.", "Our DFT code, r²SCAN single point, 3 runs (80 atoms, 1 k-point): from 23 s (charged cell) to 44 s on 4 vCPUs (Intel Xeon), summing to 92 s.", "Our DFT code, r²SCAN single point with band energies (20 atoms, 81 k-points, bands at 14 k-points): 21 s on 4 vCPUs (Intel Xeon).", "Its runs, timed or not, include those on the perfect crystal, and any on an element, but not those behind its hull of competing phases."]}}